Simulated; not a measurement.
{"formula": "Ge2SeS", "space_group": "P2_1/m", "property": "point defect", "of": {"defect": "Ga on Ge's site", "site": ["Ge", "2e", 0.3631, 0.25, 0.8847]}, "method": {"name": "HSE06 supercell at one k-point, with the atoms held where r²SCAN+rVV10 left them after a search in PBEsol, and corrected for its size", "program": "VASP 6.6.1, with our DFT code for the band gap and the permittivities, and pydefect 0.10.1 for the correction", "known_error": "Twenty donors' levels were 0.13 eV from measured ones on average, but the eight deeper than 0.1 eV were 0.3 off and the worst 1.2."}, "notes": ["Only the nearest neighbours are listed, so longer bonds may be left out.", "The remaining notes are on the crystal's structure and ground state.", "The gap in r²SCAN+rVV10 is typically 20 to 30% too narrow, by our tests."], "caution": "Some of these results are doubtful; see the notes after them.", "values": {"host_band_gap_eV": 1.54, "stable_charges": [1, 0, -1], "transition_levels": [{"charges": "+1/0", "above_valence_band_eV": 0.43, "below_conduction_band_eV": 1.11}, {"charges": "0/-1", "above_valence_band_eV": 0.51, "below_conduction_band_eV": 1.03}]}, "structure": {"cell": {"a": 4.499, "b": 3.708, "c": 10.725, "beta": 90.54}, "sites": [["Ge", "2e", 0.1103, 0.25, 0.3669], ["Ge", "2e", 0.3631, 0.25, 0.8847], ["Se", "2e", 0.5082, 0.25, 0.6536], ["S", "2e", 0.9856, 0.25, 0.1462]], "relaxed_in": "r²SCAN+rVV10", "starting_structure": "an ordered model of a disordered alloy, made by putting other elements into a structure from the Materials Project or the Crystallography Open Database and relaxing it with the learned potential PET-OMat"}, "ground_state": {"method": "r²SCAN+rVV10", "program": "our DFT code", "energy_above_hull_meV_per_atom": 30, "magnetic_order": "none"}, "repeats": [{"of": "the study of a defect in HSE06", "report": ["Our DFT code repeated one HSE06 run for each charge that counts, on the structure that was picked from VASP's runs, with its own PAW files. Counting from the valence-band top, it has (+1/0) at 0.41 eV (0.43 eV); (0/−1) at 0.52 eV (0.51 eV). VASP's values are in brackets. The gap, the step from the supercell's k-point to the true valence-band top and the permittivity weren't repeated. Our DFT code's orbitals weren't examined, so VASP's runs decide which states count."], "run_times": {"this_calculation": ["Our DFT code, HSE06 single point, 4 runs (48 atoms, 1 k-point): from 44 s (charged cell) to 2.0 min (spin-polarised) on 16 vCPUs (AMD EPYC), summing to 4.8 min.", "pydefect, finite-size charge corrections, 2 runs: 3 s each on 4 vCPUs (AMD EPYC).", "Our DFT code, r²SCAN+rVV10 single point with band energies (8 atoms, 120 k-points, bands at 26 k-points): 14 s on 4 vCPUs (AMD EPYC).", "Together these used 77 vCPU-minutes."]}}], "notes_on_the_results": {"notes": ["Charges from +1 to −1 were calculated, in a supercell of 48 atoms whose images lie 9.7 Å apart. There, at one mean-value k-point, away from Γ, VASP relaxed eight defect structures with PBEsol, and then, with r²SCAN+rVV10, the best at each charge that the defect held. A relaxation stops, often at its first step in the second functional, once it is predicted to gain under 4 meV more in the first or 8 meV in the second, and that gain is counted. One that runs out of steps may have up to 50 meV left. The size correction (after Kumagai and Oba) uses a static permittivity of 17 to 22 by axis. Of two sites it is on the one that is lowest at a charge of −1, by 0.20 eV in PBEsol. Its other charges were started only there, and on another site its levels may differ.", "VASP then ran HSE06 on three of the defect's structures and on the perfect cell, with the atoms held. Those are the states that were stable in r²SCAN or might become so, and the hybrid hasn't tested any other charge. The valence-band top is the perfect cell's highest level, moved by r²SCAN's step from its k-point to the true top, and the gap of 1.5 eV is HSE06's by our DFT code.", "As the Fermi level rises through the gap, the defect's charge goes from +1 to 0, then −1. (+1/0) lies 0.43 eV above the valence-band top and 1.11 eV below the conduction-band bottom. (0/−1) lies 0.51 eV above the valence-band top and 1.03 eV below the conduction-band bottom.", "Counting from the valence-band top, the study from r²SCAN+rVV10's energies, in the same gap, has (+1/0) at 0.28 eV; (0/−1) at 0.47 eV. Not all of that study's levels are settled.", "At a charge of −1, it has 3 S at 2.52 to 3.05 Å, 1 Se at 2.67 Å and 2 Ge at 2.79 to 2.91 Å, where Ge had 2 S at 2.45 Å and 1 Se at 2.57 Å, and lies 0.4 Å off the site. At a charge of 0, with one unpaired electron and 31% of the atoms' spin on one Ga, it has 2 S at 2.43 to 2.46 Å and 1 Se at 2.56 Å, where Ge had 2 S at 2.45 Å and 1 Se at 2.57 Å. At a charge of +1, it has 3 S at 2.38 to 2.63 Å and 1 Se at 2.56 Å, where Ge had 2 S at 2.45 Å and 1 Se at 2.57 Å, and lies 0.7 Å off the site, and one Se atom has moved 0.7 Å towards the defect's site.", "The charge 0 is stable by only 0.04 eV, which is within this method's error, so it may not be stable at all."]}, "run_times": {"this_property": ["Our DFT code, r²SCAN single point, 2 runs (8 atoms): 7 s (60 k-points) and 12 s (200 k-points) on 4 vCPUs (AMD EPYC).", "Our DFT code, r²SCAN single point with band energies, 3 runs (8 atoms): from 6 s (60 k-points, bands at 24 k-points) to 16 s (60 k-points, bands at 110 k-points) on 4 vCPUs (AMD EPYC), summing to 33 s.", "Our DFT code, HSE06 single point with band energies (8 atoms, 96 k-points, bands at 4 k-points): 1.8 min on 16 vCPUs (AMD EPYC).", "Our DFT code, r²SCAN DFPT Γ-point phonons, permittivity and Born charges with their ground state (8 atoms, 120 k-points, 360-point k-mesh for the density and further k-points of its own for the field's response): 2.0 min on 16 vCPUs (AMD EPYC).", "pydefect, finite-size charge corrections, 9 runs: 2 to 3 s each on 4 vCPUs, summing to 22 s.", "Its runs, timed or not, include those on the perfect crystal, and the semilocal search for the defect's structures."]}}